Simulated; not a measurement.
{"formula": "Ni(NH3)4(SCN)2", "space_group": "C2/m", "property": "refractive index and optical absorption", "method": {"name": "r²SCAN+rVV10 by independent particles, moved to HSE06's gap, without excitons, local fields, phonons or spin–orbit coupling", "program": "dft", "known_error": "We have no test on magnets, and in our tests on 54 other crystals with direct gaps over 1.2 eV, it missed the refractive index measured below the gap by 3% on average."}, "notes": ["In a magnet one shift for all transitions is crude, and those within an ion's own shell, which colour many such crystals, are missing.", "HSE06 can open a false gap in a magnetic chalcogenide, pnictide or intermetallic compound of V, Cr, Fe, Co or Ni that is really a metal, or make a real gap far too wide: in one of our tests three times the measured one.", "The onsets share the error of HSE06's gap. In our tests on 44 magnetic insulators of 3d metals, HSE06 missed the measured gap, mostly an edge of absorption, by 0.7 eV on average, and was usually too wide.", "The remaining notes are on the crystal's structure and ground state.", "Without a U, the gap in r²SCAN+rVV10 of a compound with moments on an open d shell can be several times too narrow.", "r²SCAN+rVV10 can choose the wrong magnetic order, or give one to a crystal that really has none."], "caution": "The crystal's structure or ground state is in some doubt; see the notes after the results.", "structure": {"cell": {"a": 11.022, "b": 7.87, "c": 5.663, "beta": 102.15}, "sites": [["Ni", "2a", 0, 0, 0], ["C", "4i", 0.2361, 0, 0.4422], ["N", "4i", 0.1466, 0, 0.288], ["N", "8j", 0.09, 0.1952, 0.8451], ["H", "8j", 0.0304, 0.2627, 0.7175], ["H", "8j", 0.1276, 0.279, 0.9776], ["H", "8j", 0.1606, 0.155, 0.7685], ["S", "4i", 0.3577, 0, 0.6645]], "relaxed_in": "r²SCAN+rVV10", "starting_structure": "a measured one from the Crystallography Open Database"}, "values": {"refractive_index_at_long_wavelengths": 1.71, "electronic_permittivity": 2.94, "refractive_index_at_589_nm": 1.74, "refractive_index_at_589_nm_by_polarisation": {"along b": 1.59, "at 35° from c": 1.6, "at 47° from a": 2.0}, "birefringence_at_long_wavelengths": 0.377, "birefringence_at_589_nm": 0.408, "abbe_number": 35, "onset_of_direct_absorption_at_1_per_μm_eV": 5.32, "onset_above_band_gap_eV": 0.22, "onset_of_direct_absorption_at_10_per_μm_eV": 6.15, "direct_absorption_at_589_nm_per_μm": 0, "efficiency_of_an_ideal_solar_cell_0.5_μm_thick_by_direct_absorption_percent": 0.0}, "ground_state": {"method": "r²SCAN+rVV10", "program": "dft", "energy_above_hull_meV_per_atom": 48, "magnetic_order": "ferromagnetic", "kind_of_order_is_decided_in_this_method": false}, "notes_on_the_results": {"notes": ["Every transition is moved up by 1.58 eV, which makes the least direct gap 5.10 eV, as in HSE06. That is also its band gap.", "The transition across r²SCAN+rVV10's least direct gap, at Γ, is forbidden or nearly so: its Kane energy 2|p|²/m is under 0.01 eV. The first transition at that point whose mean Kane energy is 1 eV or more lies 1.47 eV higher.", "Some polarisation reaches 1 per μm at 5.30 eV, and at 5.86 eV all of them do, a spread of 0.56 eV. The first polarisation lies at 50° from c and the last at 26° from c, 23° apart.", "Up to 12 eV, the mean ε₂, smoothed by 0.1 eV, has peaks of 6.2 at 7.7 eV and 2.1 at 10.0 eV.", "The remaining notes are on the crystal's structure and ground state.", "The magnetic order is undecided, since the lowest states are too close to rank with confidence.", "The gap depends on the order: in r²SCAN+rVV10 and on the same k-points, another state, with opposed spins and no net moment, has a gap that is 0.07 eV wider."]}, "run_times": {"this_property": ["HSE06 single point with band energies (23 atoms, 30 k-points, bands at 8 k-points, spin-polarised): 23 s on 16 vCPUs (AMD EPYC).", "r²SCAN+rVV10 single point with independent-particle optics (23 atoms, 252 k-points, 104 bands, k·p interpolation between the k-points, spin-polarised): 37 s on 16 vCPUs (AMD EPYC).", "r²SCAN+rVV10 single point with independent-particle optics (23 atoms, 252 k-points, 1 k-point for the optics, 41 empty bands, spin-polarised): 42 s on 16 vCPUs (AMD EPYC).", "Together these used 27 vCPU-minutes."]}}